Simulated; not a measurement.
{"formula": "TaNb3(PO4)6", "space_group": "R3", "property": "electric field gradients and quadrupole couplings", "method": {"name": "r²SCAN", "program": "dft", "known_error": "In our tests on 74 crystals, none a known magnet or with a U, 83 quadrupole couplings lay typically 10% from the measured ones, but small ones can be far off, and in four salts with nearly degenerate d orbitals Fe's Mössbauer splittings were mostly 1.6 to 3 times too large."}, "notes": ["The gradients are for atoms at rest. Vzz is the tensor's principal value of largest size. A coupling is the size of eQVzz/h, for the isotope's tabulated quadrupole moment Q (Stone, IAEA, INDC(NDS)-0833, 2021). A site's number counts its element's sites in the structure's order.", "Spin–orbit coupling is left out, which can move the gradients at and beside Ta. In our tests it moved some heavy elements' by next to nothing, and Bi's in Bi₂Se₃ by over half.", "The gradients are those of the magnetic state, whose order, uneven filling of the orbitals or slight distortion can give a site a gradient or an asymmetry that the structure's symmetry forbids. Where it makes a site's atoms differ, the largest is given. An NQR line leaves out the hyperfine field of that order, which would split it.", "The remaining notes are on the crystal's structure and ground state.", "r²SCAN can choose the wrong magnetic order, or give one to a crystal that really has none."], "caution": "The crystal's structure or ground state is in some doubt; see the notes after the results.", "structure": {"cell": {"a": 8.785, "c": 21.978}, "sites": [["Ta", "3a", 0, 0, -0.0007], ["Nb", "3a", 0, 0, 0.2169], ["Nb", "3a", 0, 0, 0.4982], ["Nb", "3a", 0, 0, 0.7158], ["P", "9b", -0.0011, 0.2838, 0.1084], ["P", "9b", 0.0038, 0.7177, 0.6067], ["O", "9b", 0.0235, 0.1972, 0.7659], ["O", "9b", 0.0184, 0.19, 0.0522], ["O", "9b", 0.0311, 0.8264, 0.2675], ["O", "9b", 0.0364, 0.8306, 0.5503], ["O", "9b", 0.1573, 0.6821, 0.3299], ["O", "9b", 0.1645, 0.6931, 0.6159], ["O", "9b", 0.1651, 0.4626, 0.1135], ["O", "9b", 0.16, 0.4612, 0.8318]], "relaxed_in": "r²SCAN", "starting_structure": "a guess, made by putting other elements into another crystal's structure, and relaxing or resizing it with learned potentials"}, "values": {"sites": {"Ta": {"Vzz_1e21_V_per_m2": 2.77, "asymmetry": 0.0, "isotope": "181Ta", "quadrupole_coupling_size_MHz": 212, "highest_NQR_line_MHz": 45.4}, "Nb1": {"Vzz_1e21_V_per_m2": -12.1, "asymmetry": 0.0, "Vzz_axis": "along c", "isotope": "93Nb", "quadrupole_coupling_size_MHz": 93.6, "highest_NQR_line_MHz": 15.6}, "Nb2": {"Vzz_1e21_V_per_m2": -10.0, "asymmetry": 0.0, "Vzz_axis": "along c", "isotope": "93Nb", "quadrupole_coupling_size_MHz": 77.5, "highest_NQR_line_MHz": 12.9}, "Nb3": {"Vzz_1e21_V_per_m2": -3.29, "asymmetry": 0.0, "Vzz_axis": "along c", "isotope": "93Nb", "quadrupole_coupling_size_MHz": 25.4, "highest_NQR_line_MHz": 4.24}, "P1": {"Vzz_1e21_V_per_m2": 1.53, "asymmetry": 0.44}, "P2": {"Vzz_1e21_V_per_m2": 1.52, "asymmetry": 0.79}, "O1": {"Vzz_1e21_V_per_m2": 9.56, "asymmetry": 0.01, "isotope": "17O", "quadrupole_coupling_size_MHz": 5.91, "highest_NQR_line_MHz": 1.77}, "O2": {"Vzz_1e21_V_per_m2": 10.0, "asymmetry": 0.03, "isotope": "17O", "quadrupole_coupling_size_MHz": 6.21, "highest_NQR_line_MHz": 1.86}, "O3": {"Vzz_1e21_V_per_m2": 9.55, "asymmetry": 0.06, "isotope": "17O", "quadrupole_coupling_size_MHz": 5.91, "highest_NQR_line_MHz": 1.77}, "O4": {"Vzz_1e21_V_per_m2": 9.62, "asymmetry": 0.07, "isotope": "17O", "quadrupole_coupling_size_MHz": 5.96, "highest_NQR_line_MHz": 1.78}, "O5": {"Vzz_1e21_V_per_m2": 9.66, "asymmetry": 0.02, "isotope": "17O", "quadrupole_coupling_size_MHz": 5.98, "highest_NQR_line_MHz": 1.79}, "O6": {"Vzz_1e21_V_per_m2": 9.79, "asymmetry": 0.05, "isotope": "17O", "quadrupole_coupling_size_MHz": 6.06, "highest_NQR_line_MHz": 1.82}, "O7": {"Vzz_1e21_V_per_m2": 9.53, "asymmetry": 0.06, "isotope": "17O", "quadrupole_coupling_size_MHz": 5.9, "highest_NQR_line_MHz": 1.77}, "O8": {"Vzz_1e21_V_per_m2": 9.64, "asymmetry": 0.09, "isotope": "17O", "quadrupole_coupling_size_MHz": 5.97, "highest_NQR_line_MHz": 1.79}}}, "ground_state": {"method": "r²SCAN", "program": "dft", "energy_above_hull_meV_per_atom": 0, "magnetic_order": "ferromagnetic"}, "notes_on_the_results": {"notes": ["By Löwdin's projections, Nb1's d orbitals hold 3.01 electrons, and dxy + dx²−y² − (dxz + dyz)/2 − dz² is −0.54, with z along the axis of Vzz; Nb2's d orbitals hold 2.99 electrons, and dxy + dx²−y² − (dxz + dyz)/2 − dz² is −0.44, with z along the axis of Vzz; Nb3's d orbitals hold 2.94 electrons, and dxy + dx²−y² − (dxz + dyz)/2 − dz² is −0.18, with z along the axis of Vzz. These counts move charge from anions to cations, so they compare only between sites with like neighbours, and to about 0.03 electron. A positive imbalance makes Vzz more positive, but uneven p orbitals, which aren't counted, often outweigh it.", "The remaining notes are on the crystal's structure and ground state.", "Without a U, the gap in r²SCAN of a compound with moments on an open d shell can be several times too narrow."]}, "run_times": {"this_property": ["r²SCAN single point with electric field gradients (34 atoms, 98 k-points, spin-polarised): 75 s on 16 vCPUs (AMD EPYC).", "r²SCAN single point (34 atoms, 98 k-points, spin-polarised): 65 s on 16 vCPUs (AMD EPYC).", "Together these used 37 vCPU-minutes."]}}